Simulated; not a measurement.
{"formula": "Cu2ScAlO4", "space_group": "P-3m1", "property": "electronic permittivity and Born charges", "method": {"name": "HSE06 perturbation theory, with the ions held, on the structure from r²SCAN", "program": "dft", "known_error": "In our tests of HSE06 on 19 crystals without moments, the electronic permittivity was typically 2% from the measured one, and at worst 35% too low."}, "notes": ["The indices and the reflectance, at normal incidence, hold well below the gap and above the vibrations, and the polarisability is by Clausius and Mossotti's relation. A single permittivity is a mean over directions, and the single index and the reflectance follow from the mean electronic permittivity. The principal indices are listed lowest first, and the birefringence is their spread.", "Tensors have x along a and y in the plane of a and b, and a Born tensor is that of the atom at its site's listed position, with a row for each direction of the field. An element's sites are numbered in the structure's order.", "The structure's stability wasn't tested in HSE06.", "The remaining notes are on the crystal's structure and ground state.", "r²SCAN binds monovalent Cu in oxides too weakly against divalent Cu and the metal, by about 0.1 eV for each Cu atom in our test against measurement. So it makes Cu₂O unstable against CuO and Cu, though the real one is stable.", "r²SCAN puts Cu's and Ag's filled d levels too high, so such a compound's gap is typically 0.8 to 1.5 eV too narrow, and can close."], "values": {"electronic_permittivity": 4.63, "refractive_index": 2.15, "principal_refractive_indices": [2.012, 2.217, 2.217], "birefringence": 0.205, "reflectance_below_the_gap": 0.133, "electronic_polarisability_Å3_per_formula_unit": 11.8, "electronic_permittivity_tensor": [[4.92, 0, 0], [0, 4.92, 0], [0, 0, 4.05]], "born_charges_e": [{"site": "Cu", "mean": 0.87, "tensor": [[0.59, 0, 0], [0, 0.59, 0], [0, 0, 1.44]]}, {"site": "Sc", "mean": 3.66, "tensor": [[4.07, 0, 0], [0, 4.07, 0], [0, 0, 2.85]]}, {"site": "Al", "mean": 3.19, "tensor": [[3.25, 0, 0], [0, 3.25, 0], [0, 0, 3.06]]}, {"site": "O1", "mean": -2.26, "tensor": [[-2.33, 0, 0], [0, -2.33, 0], [0, 0, -2.13]]}, {"site": "O2", "mean": -2.04, "tensor": [[-1.92, 0, 0], [0, -1.92, 0], [0, 0, -2.26]]}]}, "structure": {"cell": {"a": 3.029, "c": 11.388}, "sites": [["Cu", "2d", "1/3", "2/3", 0.257], ["Sc", "1a", 0, 0, 0], ["Al", "1b", 0, 0, 0.5], ["O", "2d", "1/3", "2/3", 0.0964], ["O", "2d", "1/3", "2/3", 0.4197]], "relaxed_in": "r²SCAN", "starting_structure": "a calculated one from the Open Quantum Materials Database"}, "ground_state": {"method": "r²SCAN", "program": "dft", "energy_above_hull_meV_per_atom": 83, "magnetic_order": "none"}, "run_times": {"this_property": ["HSE06 single point (8 atoms, 72 k-points): 4 s on 16 vCPUs (AMD EPYC).", "HSE06 DFPT permittivity and Born charges with their ground state (8 atoms, 72 k-points, further k-points of its own for the field's response): 15 s on 16 vCPUs (AMD EPYC).", "Together these used 5.1 vCPU-minutes."]}}